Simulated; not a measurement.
{"formula": "Cr3Ti4(PO4)6", "space_group": "P-1", "property": "altermagnetism and spin splitting", "method": {"name": "r²SCAN+U (U = 1 eV on Cr and 1.4 eV on Ti)", "program": "dft", "known_error": "Its classing of a given order agreed with a second analysis for all 137 antiferromagnets in our tests, so it is as sure as the calculated order and structure."}, "notes": ["The remaining notes are on the crystal's structure and ground state.", "In our tests on oxides, the gap in r²SCAN with a U missed measured ones by 0.5 eV on average, and was about as often too wide as too narrow.", "r²SCAN+U can choose the wrong magnetic order, or give one to a crystal that really has none."], "values": {"is_altermagnet": false, "largest_spin_moment_within_a_sphere_μB": 3.18}, "structure": {"cell": {"a": 6.38, "b": 8.105, "c": 9.475, "alpha": 105.95, "beta": 106.82, "gamma": 101.64}, "sites": [["Cr", "1a", 0, 0, 0], ["Cr", "2i", 0.2589, 0.8023, 0.2663], ["Ti", "2i", 0.0365, 0.7079, 0.5176], ["Ti", "2i", 0.3887, 0.4584, 0.1202], ["P", "2i", 0.1012, 0.5997, 0.84], ["P", "2i", 0.2259, 0.1412, 0.7698], ["P", "2i", 0.4107, 0.2412, 0.3784], ["O", "2i", 0.0241, 0.1924, 0.6714], ["O", "2i", 0.0823, 0.5583, 0.666], ["O", "2i", 0.1247, 0.7914, 0.9266], ["O", "2i", 0.1167, 0.5286, 0.1618], ["O", "2i", 0.1988, 0.9452, 0.698], ["O", "2i", 0.2221, 0.189, 0.9398], ["O", "2i", 0.2601, 0.2958, 0.471], ["O", "2i", 0.308, 0.5415, 0.9228], ["O", "2i", 0.3011, 0.048, 0.2625], ["O", "2i", 0.3498, 0.7284, 0.5025], ["O", "2i", 0.4341, 0.3611, 0.2793], ["O", "2i", 0.4567, 0.2581, 0.7746]], "relaxed_in": "r²SCAN+U (U = 1 eV on Cr and 1.4 eV on Ti)", "starting_structure": "a calculated one from the Materials Project"}, "ground_state": {"method": "r²SCAN+U", "program": "dft", "energy_above_hull_meV_per_atom": 21, "magnetic_order": "antiferromagnetic"}, "notes_on_the_results": {"notes": ["In the calculated order, spins are opposed in all of the Cr2–Ti2 pairs at 3.14 Å and in none of the Ti2–Ti2 pairs at 3.16 Å. An element's sites are numbered as they come in the structure. The real crystal's pattern can be another.", "It isn't an altermagnet, since a translation takes one spin's atoms to the other's, which makes the two spins' bands the same at every k-point. None of the orders that were searched is one."]}}